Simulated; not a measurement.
{"formula": "Y3Pd", "space_group": "Cmcm", "property": "a calculation that gave no result", "of": {"calculation": "magnetocrystalline anisotropy", "settings": {"functional": "r2SCAN", "self-consistent": false}}, "method": {"name": "magnetocrystalline anisotropy, for the crystal as relaxed in r²SCAN", "program": "dft"}, "notes": ["The remaining notes are on the crystal's structure and ground state.", "r²SCAN can give a metal moments that are too large, or that the real one lacks, and can choose the wrong order."], "caution": "The crystal's structure or ground state is in some doubt; see the notes after the results.", "structure": {"cell": {"a": 3.736, "b": 12.371, "c": 9.72}, "sites": [["Y", "4c", 0, 0.0736, 0.25], ["Y", "8f", 0, 0.3629, 0.0656], ["Pd", "4c", 0, 0.7606, 0.25]], "relaxed_in": "r²SCAN", "starting_structure": "a calculated one from the Alexandria database"}, "ground_state": {"method": "r²SCAN", "program": "dft", "energy_above_hull_meV_per_atom": 22, "magnetic_order": "antiferromagnetic", "kind_of_order_is_decided_in_this_method": false}, "notes_on_the_results": {"notes": ["The anisotropy is not settled, since the spins' response to spin–orbit coupling could not be solved.", "The remaining notes are on the crystal's structure and ground state.", "The crystal lies 22 meV per atom above another structure of this formula, one from the Materials Project in space group Pnma.", "The magnetic order is undecided, since the lowest states are too close to rank with confidence."]}, "run_times": {"this_calculation": ["r²SCAN single point with force-theorem magnetic anisotropy, stopped by an error (16 atoms, 108 k-points, spin-polarised): 48 s on 16 vCPUs (AMD EPYC)."]}}